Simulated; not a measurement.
{"formula": "Tb2OSeF2", "space_group": "P6_3/m", "property": "electric field gradients and quadrupole couplings", "method": {"name": "r²SCAN", "program": "our DFT code", "known_error": "In our tests on 74 crystals, 83 quadrupole couplings of various elements lay typically 10% from the measured ones, and within 25% four times in five, though small ones can be far off."}, "notes": ["The gradients are for atoms at rest. Vzz is the tensor's principal value of largest size. A coupling is the size of eQVzz/h, for the isotope's tabulated quadrupole moment Q (Stone, IAEA, INDC(NDS)-0833, 2021). A site's number counts its element's sites in the structure's order.", "Any hyperfine field from the 4f moments of Tb is left out.", "The remaining notes are on the crystal's structure and ground state.", "Tb is calculated as trivalent, with its 4f electrons held in the core, so their moment and levels are left out. Its PAW file is pslibrary's, regenerated with an added f projector that was set by agreement with VASP.", "Tb's filled 4f level can really lie above the anions' bands, and narrow the gap greatly.", "The gap in r²SCAN is usually too narrow, unless a real 4f level lies inside it."], "structure": {"cell": {"a": 13.37, "c": 3.74}, "sites": [["Tb", "6h", 0.0553, 0.2887, 0.25], ["Tb", "6h", 0.1171, 0.603, 0.25], ["O", "6h", 0.4267, 0.0144, 0.25], ["Se", "6h", 0.487, 0.2811, 0.25], ["F", "6h", 0.0664, 0.7521, 0.25], ["F", "6h", 0.2076, 0.1062, 0.25]], "relaxed_in": "r²SCAN", "starting_structure": "a calculated one from the Materials Project"}, "values": {"sites": {"Tb1": {"Vzz_1e21_V_per_m2": null}, "Tb2": {"Vzz_1e21_V_per_m2": null}, "O": {"Vzz_1e21_V_per_m2": 1.32, "asymmetry": 0.13, "Vzz_axis": "at right angles to c", "isotope": "17O", "quadrupole_coupling_size_MHz": 0.818, "highest_NQR_line_MHz": 0.245}, "Se": {"Vzz_1e21_V_per_m2": -5.11, "asymmetry": 0.57}, "F1": {"Vzz_1e21_V_per_m2": 2.01, "asymmetry": 0.23}, "F2": {"Vzz_1e21_V_per_m2": -3.36, "asymmetry": 0.4}}}, "ground_state": {"method": "r²SCAN", "program": "our DFT code", "energy_above_hull_meV_per_atom": 0, "magnetic_order_without_4f_moments": "none"}, "notes_on_the_results": {"notes": ["In 10²¹ V/m², Vzz comes out as −8.42 (asymmetry 0.63) at Tb1 and +14.0 (asymmetry 0.61) at Tb2. That isn't given as a value, since the 4f electrons are frozen as a round shell, which leaves out their own gradient.", "Among the atoms of O, Vzz lies along 3 different directions.", "By Löwdin's projections, O's p orbital along the axis of Vzz holds 1.64 electrons, and the two across it 1.67 each on average. These counts move charge from anions to cations, so they compare only between sites with like neighbours, and to about 0.03 electron. In our tests an imbalance of under 0.2 electron followed the gradient poorly."]}, "run_times": {"this_property": ["Our DFT code, r²SCAN single point with electric field gradients (36 atoms, 90 k-points): 23 s on 16 vCPUs (AMD EPYC).", "Our DFT code, r²SCAN single point (36 atoms, 90 k-points): 28 s on 16 vCPUs (AMD EPYC).", "Together these used 14 vCPU-minutes."]}}